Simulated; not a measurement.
{"formula": "KCd(NO2)3", "space_group": "R3", "property": "dielectric response", "method": {"name": "r²SCAN perturbation theory, at 0 K", "program": "dft", "known_error": "In our tests against measurements, in r²SCAN, electronic permittivities of main-group and closed-shell compounds were typically 4% too high (65 crystals), and static ones under 20 were 4% off (85, mostly measured at room temperature)."}, "notes": ["The indices and the reflectance, at normal incidence, hold well below the gap and above the vibrations, and the polarisability is by Clausius and Mossotti's relation. A single permittivity is a mean over directions, and the single index and the reflectance follow from the mean electronic permittivity. The principal indices are listed lowest first, and the birefringence is their spread.", "Tensors have x along a and y in the plane of a and b, and a Born tensor is that of the atom at its site's listed position, with a row for each direction of the field. An element's sites are numbered in the structure's order.", "The listed frequencies are harmonic, at Γ and transverse, with each degenerate set given once. Stability away from Γ wasn't calculated.", "The static permittivity is for a cell that keeps its shape, so it leaves out any part from a piezoelectric strain.", "The remaining notes are on the crystal's structure and ground state.", "The gap in r²SCAN is typically 20 to 30% too narrow, by our tests."], "caution": "The crystal's structure or ground state is in some doubt; see the notes after the results.", "structure": {"cell": {"a": 7.589, "c": 9.032}, "sites": [["K", "3a", 0, 0, 0], ["Cd", "3a", 0, 0, 0.4726], ["N", "9b", 0.1676, 0.3882, 0.317], ["O", "9b", -0.0004, 0.2331, 0.289], ["O", "9b", 0.1146, 0.7385, 0.4253]], "relaxed_in": "r²SCAN", "starting_structure": "a measured one from the Crystallography Open Database"}, "values": {"static_permittivity": 7.47, "electronic_permittivity": 2.72, "ionic_permittivity": 4.75, "refractive_index": 1.65, "principal_refractive_indices": [1.647, 1.648, 1.648], "birefringence": 0.001, "reflectance_below_the_gap": 0.06, "electronic_polarisability_Å3_per_formula_unit": 13.0, "static_permittivity_tensor": [[7.75, 0, 0], [0, 7.75, 0], [0, 0, 6.9]], "electronic_permittivity_tensor": [[2.72, 0, 0], [0, 2.72, 0], [0, 0, 2.71]], "born_charges_e": [{"site": "K", "mean": 1.28, "tensor": [[1.27, 0, 0], [0, 1.27, 0], [0, 0, 1.31]]}, {"site": "Cd", "mean": 2.29, "tensor": [[2.32, 0.02, 0], [-0.02, 2.32, 0], [0, 0, 2.23]]}, {"site": "N", "mean": 0.84, "tensor": [[1.1, 0.8, 0.88], [0.65, 0.65, 0.73], [1.03, 0.42, 0.78]]}, {"site": "O1", "mean": -1.03, "tensor": [[-1.0, -0.9, -0.17], [-0.25, -1.37, 0.1], [-0.54, -0.43, -0.71]]}, {"site": "O2", "mean": -1.01, "tensor": [[-0.67, 0.21, 0.01], [-0.28, -1.1, 0.89], [0.61, 0.33, -1.25]]}], "infrared_active_frequencies_cm-1": [69, 79, 88, 101, 115, 130, 131, 138, 171, 183, 245, 265, 396, 402, 857, 860, 1297, 1312, 1380, 1381], "permittivity_that_each_adds": [1.25, 0.6, 0.56, 0.16, 0.67, 0.0, 0.37, 0.42, 0.07, 0.14, 0.22, 0.07, 0.0, 0.02, 0.0, 0.0, 0.1, 0.04, 0.01, 0.01], "other_optical_frequencies_cm-1": [], "highest_polar_longitudinal_frequency_cm-1": 1396}, "ground_state": {"method": "r²SCAN", "program": "dft", "energy_above_hull_meV_per_atom": 112, "magnetic_order": "none"}, "notes_on_the_results": {"notes": ["Of the 4.75 that the ions add to the mean permittivity, 1.25 comes from the vibration at 69 cm⁻¹ (kinetic energy 73% K, 13% O and 11% Cd), 0.67 from that at 115 cm⁻¹ (75% O and 10% Cd) and 0.60 from that at 79 cm⁻¹ (78% K and 12% Cd). The polar vibrations' mean frequency, weighted by what each adds and taken over inverse squares, is 93 cm⁻¹.", "The lowest optical vibration's kinetic energy is 73% K, 13% O and 11% Cd, and the highest one's 55% N and 45% O.", "The remaining notes are on the crystal's structure and ground state.", "Learned potentials relaxed some other structures of this formula and put them higher, and DFT didn't calculate them, so one may still be lower."]}, "run_times": {"this_property": ["r²SCAN DFPT Γ-point phonons, permittivity and Born charges with their ground state (11 atoms, 108 k-points, further k-points of its own for the field's response): 30 s on 16 vCPUs (Intel Xeon)."]}}